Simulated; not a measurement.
{"formula": "ThV2O6(SeO3)", "space_group": "Pbcm", "property": "Bader charges", "method": {"name": "r²SCAN, with Bader's analysis of the density", "program": "our DFT code", "known_error": "In our tests on over 100 crystals, our DFT code's and VASP's mean charges of an element differed by 0.01 e in the median, and by about 0.3 e at most, in perchlorates, where our DFT code's match a calculation with all the electrons."}, "notes": ["Sites are numbered by element in the order of the structure's list, and are given only where an element's atoms differ by 0.05 e or more.", "A Bader charge is not an oxidation state: in a salt it's usually smaller, and in an alloy it also counts how the atoms share the space.", "Our own script averages the atoms' charges, and gives any maximum of the density on a bond between two like atoms of a non-metal or metalloid to those atoms.", "The values leave out spin–orbit coupling.", "The remaining notes are on the crystal's structure and ground state.", "In our tests on thirteen oxides of pentavalent V, the gap in r²SCAN was from 13% narrower than the measured one to 30% wider, and more often wider."], "values": {"mean_charges_e": {"Th": 2.95, "V": 2.31, "Se": 2.14, "O": -1.08}, "charges_of_unlike_sites_e": {"O1": -1.13, "O2": -0.96, "O3": -0.98, "O4": -1.18, "O5": -1.14, "O6": -1.19, "O7": -0.97}, "mean_basin_volumes_Å3": {"Th": 16.9, "V": 7.1, "Se": 12.9, "O": 14.9}}, "structure": {"cell": {"a": 6.873, "b": 14.521, "c": 7.153}, "sites": [["Th", "4d", 0.1457, 0.0458, 0.25], ["V", "4c", 0.4396, 0.25, 0], ["V", "4d", 0.1971, 0.7704, 0.25], ["Se", "4d", 0.307, 0.456, 0.25], ["O", "4c", 0.7227, 0.25, 0], ["O", "4d", 0.0268, 0.6905, 0.25], ["O", "4d", 0.1007, 0.8746, 0.25], ["O", "4d", 0.4791, 0.0117, 0.25], ["O", "4d", 0.4861, 0.7777, 0.25], ["O", "8e", 0.1745, 0.5105, 0.0749], ["O", "8e", 0.3028, 0.1597, 0.0475]], "relaxed_in": "r²SCAN", "starting_structure": "a measured one from the Crystallography Open Database"}, "ground_state": {"method": "r²SCAN", "program": "our DFT code", "energy_above_hull_meV_per_atom": 6, "magnetic_order": "none"}, "run_times": {"this_property": ["Our DFT code, r²SCAN single point with Bader charges (52 atoms, 60 k-points): 38 s on 16 vCPUs (AMD EPYC)."]}}